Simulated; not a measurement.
{"formula": "SrPbHgO2Cl2", "space_group": "Cm", "property": "elastic stiffness", "method": {"name": "r²SCAN, from the stresses under strains of about 1% with the atoms relaxed, at 0 K", "program": "dft", "known_error": "In our tests of r²SCAN on semiconductors and insulators without moments, the bulk modulus was typically 6% from the measured one (167 crystals), and the shear modulus 4%, mostly too high (57)."}, "notes": ["The constants are the independent ones, in Voigt's notation, with x along a and y in the plane of a and b.", "The first three moduli are a polycrystal's, as Hill's means of Reuss's and Voigt's bounds, and they give the sound speeds and the Debye temperature. The hydrostatic bulk modulus is a single crystal's, in the limit of zero pressure. The minimum conductivity is Cahill's estimate of what vibrations alone would carry in the same solid fully disordered, at high temperature, and isn't the crystal's.", "An elastically stable crystal can still have unstable vibrations.", "The values leave out spin–orbit coupling.", "The remaining notes are on the crystal's structure and ground state.", "The gap in r²SCAN is typically 20 to 30% too narrow, by our tests.", "With spin–orbit coupling a gap in r²SCAN is usually too narrow, so it needn't be nearer the real one than the gap without."], "values": {"bulk_modulus_GPa": 42.9, "shear_modulus_GPa": 16.0, "young_modulus_GPa": 42.6, "poisson_ratio": 0.33, "elastically_stable": true, "elastic_constants_GPa": {"C11": 74.1, "C12": 36.7, "C13": 26.9, "C22": 70.7, "C23": 29.6, "C33": 59.2, "C44": 20.9, "C55": 11.4, "C66": 13.4, "C15": 0.6, "C25": 0.7, "C35": -2.3, "C46": -2.1}, "density_g_per_cm3": 6.43, "hydrostatic_bulk_modulus_GPa": 42.4, "bulk_modulus_bounds_GPa": [42.4, 43.4], "shear_modulus_bounds_GPa": [15.4, 16.5], "universal_anisotropy_index": 0.39, "bulk_over_shear_modulus": 2.69, "young_moduli_along_x_y_z_GPa": [52.1, 47.0, 43.8], "linear_compressibilities_along_x_y_z_per_TPa": [6.44, 6.22, 10.9], "longitudinal_sound_speed_km_per_s": 3.16, "transverse_sound_speed_km_per_s": 1.57, "mean_sound_speed_km_per_s": 1.77, "debye_temperature_K": 188, "minimum_lattice_thermal_conductivity_W_per_m_K": 0.45}, "structure": {"cell": {"a": 11.866, "b": 3.909, "c": 7.826, "beta": 121.72}, "sites": [["Sr", "2a", 0, 0, 0], ["Pb", "2a", 0.3686, 0, 0.5054], ["Hg", "2a", 0.1786, 0, 0.7295], ["O", "2a", 0.3675, 0, 0.8008], ["O", "2a", 0.9898, 0, 0.663], ["Cl", "2a", 0.5741, 0, 0.3447], ["Cl", "2a", 0.7264, 0, 0.0659]], "relaxed_in": "r²SCAN", "starting_structure": "a calculated one from the Open Quantum Materials Database"}, "ground_state": {"method": "r²SCAN", "program": "dft", "energy_above_hull_meV_per_atom": 0, "magnetic_order": "none"}, "run_times": {"this_property": ["r²SCAN relaxation in a fixed cell for the elastic constants, 9 runs (7 atoms, 135 k-points): from 9 s (1 step) to 57 s (5 steps) on 16 vCPUs (Intel Xeon), summing to 3.5 min."]}}